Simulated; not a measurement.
{"formula": "CoSb3", "space_group": "Im-3", "property": "each d shell's own U and V, and the gap and moments with them", "method": {"name": "linear response for U and V, starting from the crystal as relaxed in r²SCAN", "program": "dft", "settings": {"element": "Co"}, "run_in": "PBEsol+U+V", "as_run": ["The DFT code calculated U and V by linear response in PBEsol, without spin and with no atom moved, and repeated that until they were self-consistent."], "by_quantity": ["band gap: PBEsol with its own U and V"], "in_general": "U, the repulsion within a d shell, and V, that with the ligands' p shells, come from their occupations' response to shifted levels, self-consistently in PBEsol, on the ground state's structure and magnetic order. A U belongs to its functional and orbitals, here the 2+ ions'. Gaps missed measured ones by 0.7 eV on average. A 3d oxide's valence top can be falsely O p, as in LiCoO₂. The DFT code calculates the states, their responses and each U and V. Our own scripts take means, gaps and orbitals' shares from its outputs, and the middle of any V that it gives only as a range.", "caveats": ["U and V are calculated, but the orbitals on which they act were chosen here partly for giving gaps nearer to some measured ones, perhaps including this crystal's."]}, "notes": ["The DFT code calculated U and V by linear response in PBEsol, without spin and with no atom moved, and repeated that until they were self-consistent."], "values": {"mean_U_by_linear_response_in_eV": 8.62, "mean_V_to_the_ligands_by_linear_response_in_eV": 0.48, "band_gap_by_PBEsol+U+V_in_eV": 0.21, "largest_moment_of_an_atom_by_PBEsol+U+V_in_μB": 0, "d_share_of_the_valence-band_top_by_PBEsol+U+V_in_%": 0}, "structure": {"cell": {"a": 9.056}, "sites": [["Co", "8c", 0.25, 0.25, 0.25], ["Sb", "24g", 0, 0.1586, 0.334]], "relaxed_in": "r²SCAN", "starting_structure": "a measured one from the Crystallography Open Database"}, "notes_on_the_results": {"notes": ["U: Co 8.62 eV. V: Co–Sb 0.48 eV at 2.53 Å.", "Raising the d levels of one Co atom drives electrons out of its shell at 0.559 per eV with the potential held, and at 0.101 once the other electrons have responded. U is roughly the difference of those two rates' reciprocals.", "Occupations of the natural d orbitals, out of 1: Co, 7.99 electrons, 0.94 × 3, 0.58 × 2 of each spin.", "Band gap: U and V give 0.21 eV, the same U alone gives 0.18 eV, and plain PBEsol gives 0.10 eV.", "Within 0.3 eV of the k-mesh's band edges, the valence band is 92% Sb p, and the conduction band 46% Sb p, 36% Co d and 19% other orbitals. Here d is counted on the 2+ ions' orbitals, and the other orbitals are all the rest, such as s bands and the other cations' empty shells."]}, "run_times": {"this_calculation": ["PBEsol+U+V self-consistent Hubbard parameters by DFPT with ground states and bands (16 atoms, 32 k-points, 2-point q-mesh): 3.6 min on 16 vCPUs (AMD EPYC)."]}}